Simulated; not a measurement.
{"formula": "Ba2Ti4O9F2", "space_group": "C2/m", "property": "relaxed structure and formation energy", "method": {"name": "r²SCAN", "program": "dft", "known_error": "On oxides and halides in our tests, it missed measured formation enthalpies by 0.07 eV per atom and volumes by 1% on average. Its competing phases and elements may have used one too. Put on one zero, their energies agreed within 0.13 meV per atom in nine of ten, but about one magnetic run in fifty ended in another state."}, "notes": ["A learned potential took the relaxation's first steps, and DFT finished it. No distortion of lower symmetry was looked for, except any that an order of spins or orbitals brings, so the crystal may be unstable against one.", "The hull is built from a list of measured and predicted phases of these elements, in the same method. Most of those were relaxed by a learned potential and then loosely by DFT, which in a few left the potential's cell as it was.", "In our tests the cohesive energies of 22 transition metals missed by 0.4 eV per atom on average, and a compound carries its elements' errors in proportion.", "A label such as Ti1 counts that element's sites, in the structure's order.", "The formation energy is relative to bcc Ba, ω-Ti (lower in r²SCAN than its usual form), O₂ molecules and F₂ molecules.", "Our list of phases has no other structure of this formula, so none was compared.", "The gap in r²SCAN is typically 20 to 30% too narrow, by our tests."], "structure": {"cell": {"a": 14.779, "b": 3.906, "c": 10.372, "beta": 133.64}, "sites": [["Ba", "4i", 0.4267, 0, 0.1461], ["Ti", "4i", 0.1182, 0, 0.5467], ["Ti", "4i", 0.1665, 0, 0.2333], ["O", "2a", 0, 0, 0], ["O", "4i", 0.0618, 0, 0.6602], ["O", "4i", 0.1194, 0, 0.35], ["O", "4i", 0.3045, 0, 0.7565], ["O", "4i", 0.3536, 0, 0.4359], ["F", "4i", 0.2154, 0, 0.0759]], "relaxed_in": "r²SCAN", "before_relaxation": {"source": "a guess, made by putting other elements into another crystal's structure, and relaxing or resizing it with learned potentials", "space_group": "C2/m", "cell": {"a": 14.753, "b": 3.911, "c": 10.373, "beta": 133.8}, "sites": [["Ba", "4i", 0.4274, 0, 0.1458], ["Ti", "4i", 0.1179, 0, 0.5463], ["Ti", "4i", 0.1672, 0, 0.2342], ["O", "2a", 0, 0, 0], ["O", "4i", 0.0627, 0, 0.6613], ["O", "4i", 0.1198, 0, 0.3505], ["O", "4i", 0.3047, 0, 0.7557], ["O", "4i", 0.355, 0, 0.4381], ["F", "4i", 0.2166, 0, 0.0777]]}}, "values": {"formation_energy_eV_per_atom": -3.519, "energy_above_hull_meV_per_atom": 2, "cohesive_energy_eV_per_atom": 6.47, "band_gap_eV": 2.92, "gap_is_direct": false, "least_direct_gap_eV": 3.1, "density_g_per_cm3": 4.97, "volume_Å3_per_atom": 12.74, "magnetic_order": "none", "dimensions_of_bonding": 3, "is_polar": false, "nearest_neighbours_Å": {"Ti–O": 1.76, "Ti–F": 2.19, "Ba–F": 2.62}, "neighbours": {"Ba": "3 F (2 at 2.62 and 1 at 2.67 Å) and 9 O at 2.72 to 3.36 Å [BaF₃O₉ cuboctahedron; 1 more O at 3.83 Å]", "Ti1": "6 O at 1.85 to 2.05 Å [TiO₆ octahedron, uneven bonds, angles 80 to 101°]", "Ti2": "5 O at 1.76 to 2.01 Å and 1 F at 2.19 Å [TiO₅F octahedron, uneven bonds, angles 82 to 101°]", "O1": "2 Ti at 1.92 Å (180° apart) and 4 Ba at 3.09 Å", "O2": "2 Ti at 1.85 and 1.95 Å (100° apart) and 2 Ba at 2.72 Å", "O3": "2 Ti at 1.76 and 2.05 Å (164° apart) and 2 Ba at 2.84 Å", "O4": "3 Ti (2 at 1.99 and 1 at 2.01 Å) and 2 Ba at 3.08 and 3.36 Å", "O5": "3 Ti (2 at 1.98 and 1 at 2.01 Å) and 1 Ba at 3.15 Å", "F": "1 Ti at 2.19 Å and 3 Ba (2 at 2.62 and 1 at 2.67 Å)"}, "shortest_distances_of_other_pairs_Å": {"Ti–Ti": 2.91, "Ba–Ti": 3.57, "Ba–Ba": 3.91}, "lowest_mixture_of_other_formulas": [{"formula": "Ba2Ti9O20", "space_group": "P-1", "share_of_atoms": 0.547, "formation_energy_eV_per_atom": -3.375, "structure_is_from": "the Materials Project"}, {"formula": "Ba4Ti13O30", "space_group": "Cmce", "share_of_atoms": 0.277, "formation_energy_eV_per_atom": -3.389, "structure_is_from": "the Materials Project"}, {"formula": "BaF2", "space_group": "Fm-3m", "share_of_atoms": 0.176, "formation_energy_eV_per_atom": -4.183, "structure_is_from": "the Materials Project"}], "energy_above_that_mixture_meV_per_atom": 2}, "notes_on_the_results": {"notes": ["Through its 9 O and 3 F, Ba shares faces with 3 Ba and 6 Ti, edges with 2 Ba, and corners with 2 Ba and 6 Ti. Through its 6 O, Ti1 shares faces with 2 Ba, edges with 3 Ti, and corners with 4 Ba and 3 Ti (Ti–O–Ti 161 to 164°). Through its 5 O and 1 F, Ti2 shares faces with 4 Ba, edges with 2 Ti, and corners with 2 Ba and 4 Ti (Ti–O–Ti 159 to 180°).", "The relaxed crystal is itself among the listed phases, one built by analogy with a form of Pb₂Ti₄O₉F₂.", "No moments survive from a start with parallel spins.", "The band gap is indirect, from the zone-boundary point k = (0.5, 0.5, 0) to the zone-boundary point k = (1, 0, −0.5). The least direct gap lies at the zone-boundary point k = (0, 0, 0.5). Here k is in the reciprocal axes of the conventional cell."]}, "run_times": {"relaxation_and_ground_state": ["The learned potential PET-MAD, first guess at the structure, which DFT may not use (17 atoms): 11 s on 4 vCPUs (Intel Xeon).", "r²SCAN single point (17 atoms, 48 k-points, spin-polarised): 19 s on 4 vCPUs (AMD EPYC).", "r²SCAN single point (17 atoms, 180 k-points): 12 s on 16 vCPUs (AMD EPYC).", "r²SCAN relaxation (17 atoms, 48 k-points, 7 steps): 11 s on 16 vCPUs (AMD EPYC).", "r²SCAN single point with band energies, 2 runs (17 atoms, 48 k-points): 8 s (bands at 76 k-points) and 10 s (bands at 116 k-points) on 16 vCPUs (AMD EPYC).", "r²SCAN single point with band energies (17 atoms, 48 k-points, bands at 10 k-points): 14 s on 4 vCPUs (AMD EPYC).", "Together these used 14 vCPU-minutes."]}}